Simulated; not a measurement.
{"formula": "Al2CS", "space_group": "I-42d", "property": "dielectric response", "method": {"name": "r²SCAN perturbation theory, at 0 K", "program": "dft", "known_error": "In our tests against measurements, in r²SCAN, electronic permittivities of main-group and closed-shell compounds were typically 4% too high (65 crystals), and static ones under 20 were 4% off (85, mostly measured at room temperature)."}, "notes": ["The indices and the reflectance, at normal incidence, hold well below the gap and above the vibrations, and the polarisability is by Clausius and Mossotti's relation. A single permittivity is a mean over directions, and the single index and the reflectance follow from the mean electronic permittivity. The principal indices are listed lowest first, and the birefringence is their spread.", "Tensors have x along a and y in the plane of a and b, and a Born tensor is that of the atom at its site's listed position, with a row for each direction of the field.", "The listed frequencies are harmonic, at Γ and transverse, with each degenerate set given once. Stability away from Γ wasn't calculated.", "The static permittivity is for a cell that keeps its shape, so it leaves out any part from a piezoelectric strain.", "The remaining notes are on the crystal's structure and ground state.", "The gap in r²SCAN is typically 20 to 30% too narrow, by our tests."], "structure": {"cell": {"a": 5.015, "c": 9.681}, "sites": [["Al", "8d", 0.1762, 0.25, 0.125], ["C", "4a", 0, 0, 0], ["S", "4b", 0, 0, 0.5]], "relaxed_in": "r²SCAN", "starting_structure": "a calculated one from the Open Quantum Materials Database"}, "values": {"static_permittivity": 9.92, "electronic_permittivity": 6.02, "ionic_permittivity": 3.9, "refractive_index": 2.45, "principal_refractive_indices": [2.411, 2.475, 2.475], "birefringence": 0.064, "reflectance_below_the_gap": 0.177, "electronic_polarisability_Å3_per_formula_unit": 9.1, "static_permittivity_tensor": [[10.4, 0, 0], [0, 10.4, 0], [0, 0, 8.92]], "electronic_permittivity_tensor": [[6.12, 0, 0], [0, 6.12, 0], [0, 0, 5.81]], "born_charges_e": [{"site": "Al", "mean": 2.51, "tensor": [[2.66, 0, 0], [0, 2.51, 0], [0, 0.12, 2.36]]}, {"site": "C", "mean": -2.84, "tensor": [[-2.84, -0.04, 0], [0.04, -2.84, 0], [0, 0, -2.84]]}, {"site": "S", "mean": -2.18, "tensor": [[-2.33, 0.02, 0], [-0.02, -2.33, 0], [0, 0, -1.87]]}], "infrared_active_frequencies_cm-1": [202, 296, 297, 347, 349, 358, 656, 728, 767], "permittivity_that_each_adds": [0.05, 0.07, 0.18, 0.69, 1.02, 0.43, 0.44, 0.6, 0.43], "other_optical_frequencies_cm-1": [268, 365, 391, 399, 514, 732], "highest_polar_longitudinal_frequency_cm-1": 852}, "ground_state": {"method": "r²SCAN", "program": "dft", "energy_above_hull_meV_per_atom": 0, "magnetic_order": "none"}, "notes_on_the_results": {"notes": ["Of the 3.90 that the ions add to the mean permittivity, 1.02 comes from the vibration at 349 cm⁻¹ (kinetic energy 70% S and 29% Al), 0.69 from that at 347 cm⁻¹ (55% S and 42% Al) and 0.60 from that at 728 cm⁻¹ (76% C and 24% Al). The lowest vibration that adds 0.1 or more is at 297 cm⁻¹ (52% S, 37% Al and 11% C), and adds 0.18. The polar vibrations' mean frequency, weighted by what each adds and taken over inverse squares, is 408 cm⁻¹.", "The lowest optical vibration's kinetic energy is 74% Al and 24% S, and the highest one's 75% C and 25% Al."]}, "run_times": {"this_property": ["r²SCAN DFPT Γ-point phonons, permittivity and Born charges with their ground state (8 atoms, 128 k-points, 128-point k-mesh for the field's response in a reduced basis): 1.7 min on 16 vCPUs (Intel Xeon)."]}}